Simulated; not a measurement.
{"formula": "Hf2TiInC", "space_group": "P4/mmm", "property": "orbital make-up of the electronic states", "method": {"name": "r²SCAN, with Löwdin's projections of the states", "program": "our DFT code", "known_error": "In our tests on 61 crystals, our DFT code and VASP agreed within 0.05 eV on a centre and 1 point on a share nine times in ten, but another choice of orbitals often changes a share by 10 to 60% of itself, and typically moves a centre by 0.1 eV, or by 0.3 for an early metal's d and 0.7 for a metal's p."}, "notes": ["Our DFT code projects the states on free atoms' orbitals, made orthogonal by Löwdin's method, and our own script averages over energy, so counts and shares are approximate.", "A shell's centre is the mean energy of the middle 80% of its filled states, over all its element's atoms, and its marks are the means around their 10% and 90% points. Its count includes its share of the bonds, so a formally empty shell has one too.", "Energies are from the Fermi level, and states are counted down to −17 eV. A shell may have gaps between its marks, so its centre is a mean and needn't be a level. Weight in a distant band can pull a mark far out, and the centre too.", "Densities of states are of both spins, and are converged to about 5%, except beside narrow peaks and in dips. Those at the Fermi level are averaged over about 0.1 eV, so beside a steep edge they take in its tail.", "The rest of the states lies in shells that aren't named, such as most elements' outer s, or in no orbital, as between the atoms. Most metals' empty p shells aren't projected on, so their neighbours' counts and shares take in part of that weight.", "These states are calculated without spin–orbit coupling, which would split Hf 5d and In 5p.", "The remaining notes are on the crystal's structure and ground state.", "r²SCAN can give a metal moments that are too large, or that the real one lacks, and can choose the wrong order."], "caution": "The crystal's structure or ground state is in some doubt; see the notes after the results.", "structure": {"cell": {"a": 4.513, "c": 4.236}, "sites": [["Hf", "2e", 0, 0.5, 0.5], ["Ti", "1a", 0, 0, 0], ["In", "1c", 0.5, 0.5, 0], ["C", "1b", 0, 0, 0.5]], "relaxed_in": "r²SCAN", "starting_structure": "a calculated one from the Alexandria database"}, "values": {"filled_shells": {"Hf 5d": {"electrons_per_atom": 3.0, "centre_eV": -2.81, "lower_mark_eV": null, "upper_mark_eV": -0.5}, "Ti 3d": {"electrons_per_atom": 2.8, "centre_eV": -2.05, "lower_mark_eV": -5.7, "upper_mark_eV": -0.3}, "In 5s": {"electrons_per_atom": 1.1, "centre_eV": -6.85, "lower_mark_eV": -7.8, "upper_mark_eV": -4.5}, "In 5p": {"electrons_per_atom": 2.6, "centre_eV": -2.82, "lower_mark_eV": -5.4, "upper_mark_eV": -2.0}, "C 2p": {"electrons_per_atom": 3.4, "centre_eV": -3.93, "lower_mark_eV": -5.7, "upper_mark_eV": -2.5}}, "states_at_the_fermi_level_per_eV_per_atom": 0.57, "mean_states_per_eV_per_atom_in_ranges_from_the_fermi_level": {"−1.5 to 0 eV": 0.4, "−0.3 to 0 eV": 0.43, "0 to 0.3 eV": 0.57, "0 to 1.5 eV": 0.85}, "shares_at_the_fermi_level_percent": {"Hf 5d": 49, "Ti 3d": 39, "In 5p": 3, "C 2p": 3, "the rest": 5}, "states_at_the_fermi_level_per_eV_per_atom_of_its_element": {"Hf 5d": 0.7, "Ti 3d": 1.12, "In 5s": 0.008, "In 5p": 0.089, "C 2p": 0.076}}, "ground_state": {"method": "r²SCAN", "program": "our DFT code", "energy_above_hull_meV_per_atom": 71, "magnetic_order": "antiferromagnetic", "kind_of_order_is_decided_in_this_method": false}, "notes_on_the_results": {"notes": ["Part of Hf 5d lies far down, among the s bands, which pull its lower mark down to −7.4 eV, so that isn't given as a value.", "Within 1.5 eV of the Fermi level the density of states, per eV and atom and averaged over about 0.1 eV, is highest (1.08) at +1.05 eV. Within 1.5 eV of the Fermi level it is lowest (0.17) at the lower end of that range.", "The remaining notes are on the crystal's structure and ground state.", "The magnetic order is undecided, since the lowest states are too close to rank with confidence."]}, "run_times": {"this_property": ["Our DFT code, r²SCAN single point with density of states (10 atoms, 324 k-points, 1,936-point k-mesh for the density of states, spin-polarised): 28 s on 16 vCPUs (AMD EPYC)."]}}